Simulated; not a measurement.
{"material": "amorphous SiO₂/largely crystalline HfO₂ with an oxide layer of 50% P and 50% Y", "family": "dipole layers between amorphous silica and largely crystalline hafnia", "design": {"dopant": "P", "codopant": "Y", "share": 50}, "added_cations_1e14_per_cm2": {"P": 3.63, "Y": 3.63}, "method": "Learned potentials made this structure. NEP89 quenched the two films, and PET-MAD relaxed them, and then, with every mass set to 25 u, melted the middle of the stack at 5000 K, held it at 3200 K for 4.5 ps, cooled it to 1400 K in 9 ps and then to 100 K, and relaxed it. r²SCAN at 500 eV (PAW, Γ point, dipole correction) then relaxed it for up to 12 steps, towards 0.12 eV/Å. Atoms tagged 0 stayed where the potentials put them, and those tagged 2 moved as one body. A threshold shift is the vacuum step of a blank, which is the same stack with a layer of HfO₂, less this stack's. In trials with P alone, no chain of bonds joined the silica to the hafnia in 3 of 16 cells. The shift of such a cell is that of two separate faces with the oxide between them, and not of a bonded gate stack.", "check_against_measurements": "This method missed its check: for six elements, differences between mean shifts were 0.32 V off, where 0.25 was allowed and predicting no change gives 0.44. That supports a large change's direction, and not its size. The other quantities are unchecked. No measured shift was compared for P. Measured with Y alone, in other stacks: −0.14 V for 0.1 nm of its oxide, and −0.22 V for 0.7 nm (Zheng et al., IEEE Transactions on Electron Devices, 2022).", "limits": "There is no silicon channel, gate metal or fixed charge, and the layer was put at the interface by hand. The potentials have no explicit long-range electrostatics. PET-MAD's energies favour large dipoles more than r²SCAN's do, so it probably exaggerates differences between layers. The slab's free faces can set its gap.", "note": "This is one small glass. Its step scatters by about 0.8 V from glass to glass, so only the mean of many is a prediction. A state's shares are as the DFT code divides it among the atoms, and another division would give other shares.", "caution": "Some of these results are doubtful; see the notes after them.", "zero_of_the_shifts": "The blank only adds HfO₂ to HfO₂, which should shift nothing, yet its vacuum step lies 0.26 ± 0.05 V from that of the stack with no layer, for an unknown cause. So the zero of these shifts is unsure by about that much, and those from the blank were mostly more negative than the measured ones.", "threshold_shift_of_all_cells_V": {"mean": -0.352, "standard_error": 0.103, "cells": 126, "mean_from_the_stack_with_no_layer": -0.091}, "r2SCAN": {"vacuum_step_hafnia_less_silica_eV": -3.652, "slab_gap_eV": 1.819, "highest_filled_state_shares": {"O": 0.95, "Si": 0.05, "Hf": 0.0, "Y": 0.0, "P": 0.0}, "lowest_empty_state_shares": {"O": 0.39, "Si": 0.0, "Hf": 0.61, "Y": 0.0, "P": 0.0}, "threshold_shift_V": 2.127, "largest_force_left_eV_per_angstrom": 0.57, "dopants": {"P": {"effective_coordination_number": 3.91, "oxygen_bond_angstrom": 1.539, "share_of_its_oxygens_on_Si": 0.06, "share_of_its_oxygens_on_Hf": 0.5}, "Y": {"effective_coordination_number": 5.18, "oxygen_bond_angstrom": 2.254, "share_of_its_oxygens_on_Si": 0.47, "share_of_its_oxygens_on_Hf": 0.12}}, "Si_O_Si_bridges": 45, "oxygens_on_one_Si": 7, "O_O_bonds": 0}, "structure_from_the_learned_potentials": {"cell_angstrom": [10.5, 10.5, 30.0], "elements": "O Si Si O O O Si O O O O Si O Si Si O Si Si O O O Si Si O O O O O O O O O Si O O O Si Si O O O Si O O O O Si O Si O Si O O O O Si O O Si Si O O Si Si O O Si O Si O O O Hf O O Hf O O Hf O O O Hf Hf Hf O O Hf O O Hf O O Hf O O O Hf O O O O O O Hf Hf O O O O O O O O O O O Hf Hf O O O O O O Hf Hf O O Hf O O Hf Hf Hf O O O O Hf O Hf Hf Hf O O Y O O P O O O Y O O Y O O O O O P O O P P Y", "tags": "110111100111101011111011101101111001010000000011000001100111110010010000122122112221122122111222111111122111211212221221112122122211222221111221111111111111111111111111", "positions_angstrom": [[1.478, 2.289, 9.427], [1.91, 8.348, 9.585], [0.545, 3.571, 8.92], [1.39, 0.993, 11.92], [10.461, 4.121, 10.346], [9.833, 2.431, 12.511], [5.152, 1.813, 11.872], [4.433, 6.752, 5.333], [5.133, 9.379, 5.829], [8.608, 9.13, 10.341], [4.844, 5.486, 9.565], [9.994, 3.969, 11.936], [9.554, 10.232, 12.95], [8.955, 9.348, 6.969], [5.751, 9.361, 12.106], [5.259, 4.156, 5.388], [9.484, 7.797, 10.661], [8.701, 8.875, 13.165], [2.843, 6.46, 12.952], [5.005, 1.502, 10.282], [8.475, 4.507, 12.11], [8.358, 6.497, 8.223], [3.19, 7.946, 12.385], [6.552, 2.57, 12.144], [1.938, 10.127, 9.759], [4.256, 7.725, 7.77], [8.866, 6.597, 9.759], [0.458, 4.783, 12.914], [6.817, 6.023, 8.146], [5.097, 0.319, 12.642], [9.238, 7.63, 12.272], [7.17, 9.224, 12.854], [5.899, 0.371, 9.533], [9.848, 2.943, 7.945], [9.446, 10.3, 8.183], [4.834, 8.167, 12.629], [4.066, 5.213, 5.767], [1.17, 0.908, 10.243], [5.896, 3.523, 7.799], [5.955, 1.586, 5.873], [10.474, 4.151, 5.656], [6.244, 3.152, 6.253], [1.408, 8.662, 8.006], [2.59, 8.597, 5.765], [10.284, 9.016, 6.044], [8.441, 7.936, 7.543], [6.979, 4.109, 11.691], [10.028, 0.867, 10.367], [6.064, 0.06, 6.487], [7.864, 3.404, 6.066], [1.165, 8.214, 6.473], [2.559, 4.74, 5.319], [1.379, 4.453, 7.822], [7.458, 0.843, 9.576], [2.444, 9.101, 13.205], [1.242, 4.994, 6.27], [0.971, 6.608, 6.302], [2.44, 6.716, 9.168], [0.026, 1.042, 12.897], [8.862, 0.059, 9.639], [5.816, 9.541, 10.489], [6.991, 4.106, 10.057], [9.262, 3.897, 6.731], [3.867, 6.323, 8.56], [3.068, 8.266, 10.811], [5.434, 0.229, 7.987], [4.122, 8.143, 6.172], [0.523, 7.985, 10.406], [6.134, 4.733, 8.86], [9.126, 5.378, 7.373], [7.634, 10.082, 6.33], [3.843, 5.244, 7.366], [3.842, 2.244, 19.026], [5.597, 7.74, 22.864], [5.596, 10.463, 22.671], [0.486, 2.492, 19.507], [9.097, 7.74, 22.863], [7.349, 5.254, 24.626], [0.2, 7.726, 18.859], [5.598, 1.055, 18.871], [9.099, 10.463, 22.671], [0.346, 2.813, 24.676], [9.097, 3.961, 24.252], [9.16, 5.203, 20.532], [7.204, 2.324, 19.25], [3.846, 5.254, 24.626], [9.095, 2.489, 22.863], [4.055, 7.487, 19.11], [3.846, 8.062, 24.678], [7.346, 2.812, 24.681], [9.124, 10.302, 20.515], [9.898, 4.178, 18.675], [9.005, 6.553, 19.042], [9.098, 9.21, 24.254], [0.347, 8.062, 24.677], [0.348, 0.005, 24.628], [9.989, 7.473, 16.785], [1.939, 5.258, 20.586], [5.308, 3.456, 19.645], [3.635, 8.993, 20.458], [7.394, 6.403, 21.04], [9.114, 9.095, 18.904], [9.109, 1.458, 19.342], [0.346, 5.255, 24.626], [2.097, 3.96, 24.252], [7.405, 7.895, 18.99], [3.901, 6.069, 20.88], [5.59, 8.864, 18.965], [7.347, 0.003, 24.628], [0.437, 1.116, 21.049], [0.259, 3.925, 20.924], [9.098, 5.214, 22.668], [2.384, 3.513, 19.71], [2.098, 10.463, 22.671], [5.597, 5.214, 22.67], [5.597, 2.489, 22.865], [7.203, 1.136, 20.969], [5.597, 3.961, 24.253], [7.346, 6.625, 23.152], [2.049, 6.64, 19.072], [4.604, 3.73, 15.072], [0.306, 6.486, 20.965], [2.097, 2.488, 22.863], [5.76, 6.348, 18.97], [3.847, 2.813, 24.679], [3.846, 1.374, 23.154], [5.834, 5.141, 20.571], [7.347, 8.062, 24.68], [2.096, 5.214, 22.669], [2.097, 9.21, 24.253], [7.598, 3.915, 20.401], [3.856, 1.109, 20.922], [0.346, 6.624, 23.151], [5.598, 9.21, 24.254], [0.345, 1.374, 23.153], [2.096, 7.74, 22.861], [3.847, 0.004, 24.629], [1.494, 8.927, 17.662], [2.009, 1.046, 18.889], [2.114, 10.309, 20.589], [1.878, 7.397, 15.617], [7.346, 1.374, 23.154], [3.846, 6.625, 23.152], [5.59, 10.223, 20.484], [2.247, 4.3, 15.442], [8.827, 8.202, 14.688], [0.734, 5.711, 14.768], [2.745, 9.798, 15.803], [7.635, 8.287, 16.939], [2.477, 8.454, 16.488], [9.732, 4.494, 16.102], [7.38, 9.154, 20.67], [2.921, 1.856, 15.572], [2.921, 0.564, 13.644], [0.066, 2.414, 17.313], [3.652, 3.31, 17.362], [0.95, 0.548, 16.432], [0.759, 1.031, 14.343], [3.858, 2.531, 12.499], [9.548, 9.93, 16.31], [5.898, 5.082, 12.329], [0.527, 9.126, 20.384], [8.992, 8.512, 16.229], [8.06, 3.062, 17.46], [3.733, 7.906, 17.192], [3.365, 3.309, 15.834], [9.5, 3.584, 17.257], [4.046, 4.697, 13.145]]}, "structure_after_r2SCAN": {"cell_angstrom": [10.5, 10.5, 30.0], "elements": "O Si Si O O O Si O O O O Si O Si Si O Si Si O O O Si Si O O O O O O O O O Si O O O Si Si O O O Si O O O O Si O Si O Si O O O O Si O O Si Si O O Si Si O O Si O Si O O O Hf O O Hf O O Hf O O O Hf Hf Hf O O Hf O O Hf O O Hf O O O Hf O O O O O O Hf Hf O O O O O O O O O O O Hf Hf O O O O O O Hf Hf O O Hf O O Hf Hf Hf O O O O Hf O Hf Hf Hf O O Y O O P O O O Y O O Y O O O O O P O O P P Y", "tags": "110111100111101011111011101101111001010000000011000001100111110010010000122122112221122122111222111111122111211212221221112122122211222221111221111111111111111111111111", "positions_angstrom": [[1.546, 2.335, 9.324], [1.925, 8.39, 9.575], [0.545, 3.571, 8.92], [1.403, 1.32, 11.783], [10.54, 4.228, 10.312], [9.778, 2.7, 12.42], [5.3, 2.1, 11.78], [4.433, 6.752, 5.333], [5.133, 9.379, 5.829], [8.661, 9.249, 10.388], [4.813, 5.448, 9.601], [10.075, 4.221, 11.896], [9.611, 10.51, 12.779], [8.955, 9.348, 6.969], [5.785, 9.655, 12.127], [5.259, 4.156, 5.388], [9.508, 7.886, 10.671], [8.771, 9.178, 13.087], [2.714, 6.962, 12.958], [5.144, 1.727, 10.206], [8.583, 4.841, 12.049], [8.358, 6.497, 8.223], [3.192, 8.411, 12.343], [6.679, 2.841, 12.161], [1.867, 10.168, 9.755], [4.256, 7.725, 7.77], [8.855, 6.696, 9.774], [0.612, 5.01, 12.828], [6.817, 6.023, 8.146], [5.196, 0.65, 12.618], [9.337, 7.839, 12.332], [7.22, 9.457, 12.826], [5.942, 0.51, 9.491], [9.848, 2.943, 7.945], [9.446, 10.3, 8.183], [4.824, 8.499, 12.664], [4.066, 5.213, 5.767], [1.177, 1.003, 10.159], [5.896, 3.523, 7.799], [5.955, 1.586, 5.873], [10.474, 4.151, 5.656], [6.244, 3.152, 6.253], [1.408, 8.662, 8.006], [2.59, 8.597, 5.765], [10.284, 9.016, 6.044], [8.441, 7.936, 7.543], [7.097, 4.368, 11.66], [10.035, 1.027, 10.293], [6.064, 0.06, 6.487], [7.864, 3.404, 6.066], [1.165, 8.214, 6.473], [2.559, 4.74, 5.319], [1.379, 4.453, 7.822], [7.501, 0.948, 9.51], [2.501, 9.662, 13.025], [1.242, 4.994, 6.27], [0.971, 6.608, 6.302], [2.482, 6.714, 9.257], [0.033, 1.335, 12.737], [8.886, 0.151, 9.614], [5.825, 9.738, 10.509], [7.064, 4.195, 10.037], [9.262, 3.897, 6.731], [3.867, 6.323, 8.56], [3.151, 8.412, 10.743], [5.434, 0.229, 7.987], [4.122, 8.143, 6.172], [0.563, 7.998, 10.435], [6.134, 4.733, 8.86], [9.126, 5.378, 7.373], [7.634, 10.082, 6.33], [3.843, 5.244, 7.366], [4.01, 3.406, 18.714], [5.77, 8.936, 22.644], [5.768, 11.659, 22.45], [0.66, 3.658, 19.209], [9.269, 8.935, 22.642], [7.521, 6.45, 24.405], [0.365, 8.865, 18.725], [5.775, 2.205, 18.668], [9.272, 11.659, 22.451], [0.518, 4.009, 24.455], [9.269, 5.157, 24.032], [9.334, 6.32, 20.32], [7.346, 3.494, 19.026], [4.018, 6.45, 24.405], [9.267, 3.685, 22.642], [4.224, 8.652, 18.9], [4.018, 9.258, 24.457], [7.519, 4.008, 24.46], [9.287, 11.481, 20.302], [10.043, 5.318, 18.407], [9.16, 7.7, 18.933], [9.27, 10.406, 24.034], [0.52, 9.258, 24.457], [0.52, 1.2, 24.408], [10.164, 8.512, 16.805], [2.124, 6.404, 20.347], [5.457, 4.648, 19.35], [3.786, 10.192, 20.232], [7.533, 7.58, 20.84], [9.262, 10.246, 18.739], [9.265, 2.623, 19.144], [0.518, 6.45, 24.405], [2.27, 5.156, 24.032], [7.557, 9.02, 18.869], [4.073, 7.242, 20.692], [5.756, 10.019, 18.786], [7.519, 1.199, 24.408], [0.622, 2.342, 20.829], [0.462, 5.088, 20.657], [9.271, 6.41, 22.448], [2.564, 4.724, 19.333], [2.27, 11.658, 22.45], [5.77, 6.41, 22.449], [5.77, 3.685, 22.645], [7.364, 2.338, 20.775], [5.77, 5.156, 24.032], [7.519, 7.821, 22.932], [2.224, 7.802, 18.908], [4.179, 4.667, 14.43], [0.483, 7.641, 20.773], [2.27, 3.684, 22.642], [5.911, 7.502, 18.779], [4.019, 4.009, 24.458], [4.019, 2.57, 22.933], [5.99, 6.293, 20.346], [7.52, 9.258, 24.459], [2.268, 6.41, 22.449], [2.27, 10.406, 24.033], [7.74, 5.087, 20.195], [4.014, 2.309, 20.715], [0.518, 7.82, 22.931], [5.77, 10.406, 24.034], [0.518, 2.57, 22.932], [2.269, 8.936, 22.641], [4.019, 1.2, 24.408], [1.658, 10.009, 17.491], [2.171, 2.207, 18.656], [2.279, 11.516, 20.361], [1.928, 8.334, 15.514], [7.518, 2.57, 22.934], [4.019, 7.821, 22.931], [5.74, 11.407, 20.268], [2.104, 5.253, 15.678], [8.991, 8.744, 14.666], [0.962, 6.536, 14.331], [2.867, 10.741, 15.578], [7.766, 9.206, 16.834], [2.575, 9.421, 16.29], [9.786, 5.573, 15.82], [7.531, 10.358, 20.505], [2.657, 2.816, 15.237], [2.955, 1.166, 13.483], [0.128, 3.483, 17.067], [3.956, 4.053, 16.888], [0.981, 1.516, 16.224], [0.786, 1.429, 14.153], [3.973, 2.885, 12.244], [9.576, 10.826, 16.025], [6.006, 5.378, 12.207], [0.687, 10.335, 20.217], [9.118, 9.387, 16.104], [8.163, 4.204, 17.263], [3.867, 8.936, 16.99], [3.209, 4.226, 15.497], [9.61, 4.697, 16.998], [3.931, 5.181, 12.284]]}, "notes_on_the_results": {"known_limit": "The melt's height was fixed by an assumed volume for each oxide, mostly near its crystal's, so the added thickness largely repeats that input, and says little about which volumes suit a glass. Also, the blank's own HfO₂ opens about two Si–O–Si bridges a cell, and leaves about four more oxygens on one Si, so a gain in bridges against the blank needn't mean that a layer makes any. "}, "run_times": ["melt and quench of 2 cells with the learned potential PET-MAD, 64 runs (168 atoms): 2,067 to 4,628 s each on 4 vCPUs (AMD EPYC, Intel Xeon).", "r²SCAN relaxation, 128 runs (168 atoms): 126 to 1,154 s each on 16 vCPUs (AMD EPYC, Intel Xeon).", "HSE06 single point, 4 runs (168 atoms): 426 to 1,003 s each on 16 vCPUs (AMD EPYC, Intel Xeon)."]}